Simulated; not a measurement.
{"formula": "C16H12CdN6O4", "space_group": "C2/c", "property": "electric field gradients and quadrupole couplings", "method": {"name": "r²SCAN+rVV10", "program": "dft", "known_error": "In our tests on 74 crystals, 83 quadrupole couplings of various elements lay typically 10% from the measured ones, and within 25% four times in five, though small ones can be far off."}, "notes": ["The gradients are for atoms at rest. Vzz is the tensor's principal value of largest size. A coupling is the size of eQVzz/h, for the isotope's tabulated quadrupole moment Q (Stone, IAEA, INDC(NDS)-0833, 2021). A site's number counts its element's sites in the structure's order.", "Our tests had no ²H, and no ¹⁴N in a molecule. Where water or a CH₃, NH₃ or NH₄ group turns, a measured coupling is an average, and can be far smaller.", "The remaining notes are on the crystal's structure and ground state.", "The gap in r²SCAN+rVV10 is typically 20 to 30% too narrow, by our tests."], "caution": "Some of these results are doubtful; see the notes after them.", "structure": {"cell": {"a": 24.046, "b": 9.487, "c": 6.908, "beta": 102.77}, "sites": [["Cd", "4e", 0, 0.0771, 0.25], ["C", "8f", 0.0493, 0.3313, 0.971], ["C", "8f", 0.0923, 0.3131, 0.1614], ["C", "8f", 0.0969, 0.1285, 0.6268], ["C", "8f", 0.1138, 0.2173, 0.4773], ["C", "8f", 0.1458, 0.3788, 0.1948], ["C", "8f", 0.1664, 0.2854, 0.5231], ["C", "8f", 0.183, 0.3659, 0.3764], ["C", "8f", 0.2015, 0.2738, 0.7229], ["O", "8f", 0.0471, 0.0696, 0.5832], ["O", "8f", 0.2464, 0.3425, 0.7814], ["N", "8f", 0.0773, 0.2329, 0.3003], ["N", "8f", 0.1308, 0.1113, 0.802], ["N", "8f", 0.1812, 0.1833, 0.842], ["H", "8f", 0.0392, 0.2295, 0.898], ["H", "8f", 0.0096, 0.3732, 0.9999], ["H", "8f", 0.065, 0.402, 0.8706], ["H", "8f", 0.1573, 0.4389, 0.0767], ["H", "8f", 0.2055, 0.1694, 0.9838], ["H", "8f", 0.224, 0.4189, 0.4076]], "relaxed_in": "r²SCAN+rVV10", "starting_structure": "a measured one from the Crystallography Open Database"}, "values": {"sites": {"Cd": {"Vzz_1e21_V_per_m2": -3.95, "asymmetry": 0.43}, "C1": {"Vzz_1e21_V_per_m2": 0.83, "asymmetry": 0.56}, "C2": {"Vzz_1e21_V_per_m2": 3.48, "asymmetry": 0.56}, "C3": {"Vzz_1e21_V_per_m2": 1.67, "asymmetry": 0.92}, "C4": {"Vzz_1e21_V_per_m2": 2.63, "asymmetry": 0.84}, "C5": {"Vzz_1e21_V_per_m2": 2.76, "asymmetry": 0.2}, "C6": {"Vzz_1e21_V_per_m2": 2.31, "asymmetry": 0.23}, "C7": {"Vzz_1e21_V_per_m2": 4.39, "asymmetry": 0.11}, "C8": {"Vzz_1e21_V_per_m2": 2.51, "asymmetry": 0.68}, "O1": {"Vzz_1e21_V_per_m2": 12.8, "asymmetry": 0.24, "isotope": "17O", "quadrupole_coupling_size_MHz": 7.95, "highest_NQR_line_MHz": 2.36}, "O2": {"Vzz_1e21_V_per_m2": -12.5, "asymmetry": 0.8, "isotope": "17O", "quadrupole_coupling_size_MHz": 7.76, "highest_NQR_line_MHz": 2.12}, "N1": {"Vzz_1e21_V_per_m2": -6.94, "asymmetry": 0.01, "Vzz_axis": "at 59° to its shortest bond (to C)", "isotope": "14N", "quadrupole_coupling_size_MHz": 3.43, "highest_NQR_line_MHz": 2.58}, "N2": {"Vzz_1e21_V_per_m2": -8.92, "asymmetry": 0.94, "Vzz_axis": "at 42° to its shortest bond (to C)", "isotope": "14N", "quadrupole_coupling_size_MHz": 4.41, "highest_NQR_line_MHz": 4.34}, "N3": {"Vzz_1e21_V_per_m2": 6.66, "asymmetry": 0.91, "Vzz_axis": "towards a neighbouring N", "isotope": "14N", "quadrupole_coupling_size_MHz": 3.29, "highest_NQR_line_MHz": 3.22}, "H1": {"Vzz_1e21_V_per_m2": 2.75, "asymmetry": 0.04, "isotope": "2H", "quadrupole_coupling_size_MHz": 0.19, "highest_NQR_line_MHz": 0.144}, "H2": {"Vzz_1e21_V_per_m2": 2.78, "asymmetry": 0.04, "isotope": "2H", "quadrupole_coupling_size_MHz": 0.192, "highest_NQR_line_MHz": 0.146}, "H3": {"Vzz_1e21_V_per_m2": 2.81, "asymmetry": 0.04, "isotope": "2H", "quadrupole_coupling_size_MHz": 0.194, "highest_NQR_line_MHz": 0.148}, "H4": {"Vzz_1e21_V_per_m2": 2.91, "asymmetry": 0.06, "isotope": "2H", "quadrupole_coupling_size_MHz": 0.201, "highest_NQR_line_MHz": 0.154}, "H5": {"Vzz_1e21_V_per_m2": 2.6, "asymmetry": 0.21, "isotope": "2H", "quadrupole_coupling_size_MHz": 0.179, "highest_NQR_line_MHz": 0.144}, "H6": {"Vzz_1e21_V_per_m2": 2.77, "asymmetry": 0.01, "isotope": "2H", "quadrupole_coupling_size_MHz": 0.192, "highest_NQR_line_MHz": 0.144}}}, "ground_state": {"method": "r²SCAN+rVV10", "program": "dft", "energy_above_hull_meV_per_atom": 205, "magnetic_order": "none"}, "notes_on_the_results": {"notes": ["By Löwdin's projections, N1's p orbital along the axis of Vzz holds 1.59 electrons, and the two across it 1.20 each on average; N2's p orbital along the axis of Vzz holds 1.57 electrons, and the two across it 1.13 each on average; N3's p orbital along the axis of Vzz holds 1.07 electrons, and the two across it 1.42 each on average. These counts move charge from anions to cations, so they compare only between sites with like neighbours, and to about 0.03 electron. In our tests such counts followed large changes of a gradient, but not always those of about 10%.", "Where the asymmetry is near 1, Vzz's sign and axis say little."]}, "run_times": {"this_property": ["r²SCAN+rVV10 single point with electric field gradients (78 atoms, 60 k-points): 34 s on 16 vCPUs (AMD EPYC).", "r²SCAN+rVV10 single point (78 atoms, 60 k-points): 62 s on 16 vCPUs (AMD EPYC).", "Together these used 26 vCPU-minutes."]}}